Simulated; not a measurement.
{"molecule": "Mo(C6H6)(CO)", "what": "The cross section and rate for the ionisation of (benzene)(carbonyl)molybdenum by electrons, with its polarisability, in the gas", "formula": "C7H6MoO", "ligands": {"C6H6": "benzene", "CO": "carbonyl"}, "about": "Each species is calculated as one molecule in vacuum, in its lowest form found. Molecules are chosen to fill series, and some have never been made.", "series": ["The ions of Mo(CO)L (L neutral), in the gas", "The ions of Mo(C6H6)₂₋ₙ(CO)ₙ, in the gas", "The ions of Mo(C6H6)(CO)ₙ, in the gas"], "method": {"structure": "The lowest form found of the neutral, a singlet, from starts that the learned potential OrbMol-v2 proposed. It was relaxed in ωB97X-D3(BJ), in PySCF.", "cross_section": "The binary-encounter-Bethe (BEB) model of Kim and Rudd (Phys. Rev. A 50, 3954), a formula with no fitted constant, on the binding and kinetic energies of Hartree–Fock orbitals from PySCF 2.15.1. Those are in def2-TZVP. The level with the largest share (84%) of the orbital that ωB97X-D3(BJ)'s ion lacks is moved to ωB97M-V's vertical ionisation energy, as is any that lies above that, and the others keep Hartree–Fock's energies, which are often too deep. The rates depend strongly on those levels, so they're rougher than the peak. It's the total over all the ions that a collision gives, but leaves out excitation followed by autoionisation. Orbitals of like energies are listed together. Atoms beyond Ne have that basis uncontracted, and SBKJC core potentials, after Huo and Kim (Chem. Phys. Lett. 319, 576). Ionisation from those cores is left out.", "on_G₀W₀'s_levels": "The same sum, on ωB97X-D3(BJ)'s orbitals in that basis, with their binding energies from PySCF's G₀W₀ (density-fitted, by analytic continuation), and with no level moved. Each estimates a band of the photoelectron spectrum, without spin–orbit coupling, though beyond about 20 eV a real band often breaks up into satellites. Levels that DFT puts deeper than 40 eV only keep DFT's energies, and are marked so. A level's make-up is Löwdin's, in the free atoms' orbitals.", "dipole_and_polarisability": "ωB97M-V without its VV10 term, in PySCF, with all electrons in x2c-TZVPPall and diffuse functions. The polarisability is the electronic part alone, from the dipole in small static fields."}, "checks_against_measurements": ["On 1 measured peak cross section of a transition metal's compound, BEB on Hartree–Fock's levels is off by 0.30 Å² (2.0%), but that is too few to judge. BEB on G₀W₀'s levels is off by 9.7%.", "The rates, and the cross sections away from the peak, aren't checked.", "On 23 measured first photoelectron bands of transition metals' compounds (mostly closed shells), G₀W₀ is off by a mean of 0.25 eV (2.6%) and at most 0.7 eV, which passes the limit of 5% that was set beforehand. Their deeper levels aren't checked.", "On 16 measured polarisabilities (of hydrides, halides, three metallocenes and OsO4), ωB97M-V is off by a mean of 0.31 Å³ (3.6%), which passes the limit of 6% that was set beforehand, as do its trends. It had no case like this one, so this counts as unchecked."], "vertical_ionisation_energy_eV": {"ωB97M-V": 6.48, "PBE0-D3(BJ)": 6.52, "r²SCAN-D4": 6.57, "B2GP-PLYP-D3(BJ)": 6.71, "CCSD(T)": 6.65}, "Hartree–Fock_orbitals_[binding_eV,kinetic_eV,electrons]": [[7.0, 38.8, 2], [7.2, 42.3, 2], [7.8, 48.2, 2, "moved to the ionisation energy"], [10.8, 31.0, 4], [13.6, 34.5, 6], [16.0, 39.3, 2], [16.1, 51.0, 4], [16.4, 32.5, 2], [16.7, 38.3, 4], [17.7, 34.2, 2], [19.5, 25.6, 2], [20.8, 67.7, 2], [22.6, 38.1, 4], [27.8, 41.6, 4], [31.2, 39.9, 2], [39.6, 76.8, 2], [49.0, 49.0, 6], [80.0, 32.5, 2], [306.3, 436.0, 14], [560.7, 794.4, 2]], "BEB_cross_section_Å²": {"8 eV": 0.88, "10 eV": 2.44, "12 eV": 4.02, "15 eV": 6.45, "20 eV": 10.7, "30 eV": 17.0, "50 eV": 21.9, "70 eV": 22.9, "100 eV": 22.2, "200 eV": 17.6, "500 eV": 10.3, "1000 eV": 6.27}, "its_peak": {"eV": 72, "Å²": 22.9}, "BEB_rate_coefficient_for_Maxwellian_electrons_m³_per_s": {"kT = 2 eV": {"value": 2.6e-15, "with_the_methods'_highest_and_lowest_ionisation_energies": [2.5e-15, 2.6e-15]}, "kT = 3 eV": {"value": 1.2e-14, "with_the_methods'_highest_and_lowest_ionisation_energies": [1.1e-14, 1.2e-14]}, "kT = 5 eV": {"value": 5e-14, "with_the_methods'_highest_and_lowest_ionisation_energies": [4.8e-14, 5e-14]}, "kT = 10 eV": {"value": 1.9e-13, "with_the_methods'_highest_and_lowest_ionisation_energies": [1.9e-13, 1.9e-13]}}, "on_G₀W₀'s_levels": {"G₀W₀_levels_[binding_eV,kinetic_eV,electrons,make-up]": [[6.5, 46.0, 2, "77% Mo 4d"], [6.8, 43.8, 2, "65% Mo 4d, 27% C 2p"], [7.0, 42.9, 2, "61% Mo 4d, 29% C 2p"], [10.4, 33.0, 4, "84% C 2p"], [12.4, 36.7, 6, "70% C 2p"], [13.9, 41.1, 2, "51% C 2p"], [14.3, 51.1, 4, "62% O 2p, 33% C 2p"], [14.9, 32.5, 2, "66% C 2p, 24% H 1s"], [14.9, 37.7, 4, "76% C 2p"], [16.0, 35.2, 2, "41% H 1s, 35% C 2p"], [17.5, 27.7, 2, "56% C 2p, 25% H 1s"], [17.6, 65.0, 2, "46% O 2p, 21% C 2s"], [19.7, 38.9, 4, "48% C 2p, 32% C 2s"], [23.7, 42.5, 4, "57% C 2s, 26% C 2p"], [26.3, 40.4, 2, "66% C 2s"], [33.1, 78.0, 2, "58% O 2s"], [43.9, 49.2, 6, "97% Mo 4p", "DFT's"], [70.8, 32.9, 2, "94% Mo 4s", "DFT's"], [280.3, 435.5, 14, "99% C 1s", "DFT's"], [524.0, 793.7, 2, "100% O 1s", "DFT's"]], "BEB_cross_section_Å²": {"8 eV": 1.03, "10 eV": 2.62, "12 eV": 4.34, "15 eV": 7.26, "20 eV": 12.5, "30 eV": 19.6, "50 eV": 24.9, "70 eV": 25.9, "100 eV": 24.9, "200 eV": 19.6, "500 eV": 11.4, "1000 eV": 6.92}, "its_peak": {"eV": 69, "Å²": 25.9}, "BEB_rate_coefficient_for_Maxwellian_electrons_m³_per_s": {"kT = 2 eV": 2.9e-15, "kT = 3 eV": 1.3e-14, "kT = 5 eV": 5.7e-14, "kT = 10 eV": 2.2e-13}, "agreement": "Its first level, at 6.46 eV, is within 1% of ωB97M-V's vertical ionisation energy. Its peak is 13% above that on Hartree–Fock's levels, and its rate at kT = 3 eV is 13% above theirs."}, "in_ωB97M-V": {"dipole_moment_D": 2.69, "mean_polarisability_Å³": 18.0}, "atoms_in_ωB97X-D3(BJ)_Å": "Mo 0.000 0.000 0.000; C -2.144 0.569 -0.445; C -1.439 0.537 -1.662; C -0.174 1.213 -1.793; C 0.272 2.050 -0.722; C -0.443 2.083 0.510; C -1.613 1.279 0.690; H -3.049 -0.033 -0.328; H -1.803 -0.090 -2.480; H 0.384 1.173 -2.731; H 1.215 2.591 -0.820; H -0.045 2.649 1.354; H -2.150 1.291 1.640; C 1.711 0.209 1.005; O 2.674 0.511 1.567", "run_times": ["ωB97X-D3(BJ) relaxations of a neutral species, with its vibrations, and its single points in four functionals and with spin–orbit coupling, and its ions at that structure, its Hartree–Fock orbitals and its dipole in small fields, in PySCF (15 atoms): 1,783 s on 8 vCPUs (AMD EPYC).", "ωB97X-D3(BJ) single points of a neutral and its cation, with the neutral's Hartree–Fock orbitals and G0W0 levels, in PySCF (15 atoms): 168 s on 8 vCPUs (AMD EPYC)."]}